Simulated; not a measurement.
{"material": "amorphous SiO₂/largely crystalline HfO₂ with an oxide layer of 75% Ra and 25% Dy", "family": "dipole layers between amorphous silica and largely crystalline hafnia", "design": {"dopant": "Ra", "codopant": "Dy", "share": 25}, "added_cations_1e14_per_cm2": {"Dy": 1.81, "Ra": 5.44}, "method": "Learned potentials made this structure. NEP89 quenched the two films, and PET-MAD relaxed them, and then, with every mass set to 25 u, melted the middle of the stack at 5000 K, held it at 3200 K for 4.5 ps, cooled it to 1400 K in 9 ps and then to 100 K, and relaxed it. r²SCAN in our DFT code at 500 eV (PAW, Γ point, dipole correction) then relaxed it for up to 12 steps, towards 0.12 eV/Å. Atoms tagged 0 stayed where the potentials put them, and those tagged 2 moved as one body. The undoped stacks' and crystalline oxides' values were calculated beforehand in our DFT code, with the same PAW files. A threshold shift is the vacuum step of a blank, which is the same stack with a layer of HfO₂, less this stack's. The learned potential is poor for open 4f shells, so it melted Y in place of Dy, and only the DFT relaxation tells the two apart. There Dy is trivalent, with its 4f electrons held in the core, so their levels are left out of the gap.", "check_against_measurements": "This method missed its check: for six elements, differences between mean shifts were 0.32 V off, where 0.25 was allowed and predicting no change gives 0.44. That supports a large change's direction, and not its size. The other quantities are unchecked. Measured with Dy alone, in other stacks: about −0.25 V from a 1 nm cap, of which an unknown share reached the interface (Van Elshocht et al., Journal of Vacuum Science and Technology B 27, 209, 2009). No measured shift was compared for Ra.", "limits": "There is no silicon channel, gate metal or fixed charge, and the layer was put at the interface by hand. The potentials have no explicit long-range electrostatics. PET-MAD's energies favour large dipoles more than r²SCAN's do, so it probably exaggerates differences between layers. The slab's free faces can set its gap. The melt's height is fixed by an assumed volume for each oxide, which the added thickness mostly repeats.", "note": "This is one small glass. Its step scatters from glass to glass by 0.6 to 1.2 V, depending on the layer, so only the mean of many is a prediction. A state's shares are as our DFT code divides it among the atoms, and another division would give other shares.", "caution": "Some of these results are doubtful; see the notes after them.", "zero_of_the_shifts": "The blank only adds HfO₂ to HfO₂, which should shift nothing, yet its vacuum step lies 0.26 ± 0.05 V from that of the stack with no layer, for an unknown cause. So the zero of these shifts is unsure by about that much, and those from the blank were mostly more negative than the measured ones.", "threshold_shift_of_all_cells_V": {"mean": -1.025, "standard_error": 0.08, "cells": 124, "mean_from_the_stack_with_no_layer": -0.768}, "r2SCAN": {"vacuum_step_hafnia_less_silica_eV": -1.259, "slab_gap_eV": 3.893, "highest_filled_state_shares": {"Si": 0.02, "O": 0.87, "Hf": 0.03, "Ra": 0.08, "Dy": 0.0}, "lowest_empty_state_shares": {"Si": 0.0, "O": 0.38, "Hf": 0.61, "Ra": 0.01, "Dy": 0.0}, "threshold_shift_V": 0.638, "largest_force_left_eV_per_angstrom": 0.091, "dopants": {"Dy": {"effective_coordination_number": 5.33, "oxygen_bond_angstrom": 2.236, "share_of_its_oxygens_on_Si": 0.45, "share_of_its_oxygens_on_Hf": 0.64}, "Ra": {"effective_coordination_number": 6.56, "oxygen_bond_angstrom": 2.857, "share_of_its_oxygens_on_Si": 0.44, "share_of_its_oxygens_on_Hf": 0.62}}, "Si_O_Si_bridges": 44, "oxygens_on_one_Si": 9, "O_O_bonds": 0}, "structure_from_the_learned_potentials": {"cell_angstrom": [10.5, 10.5, 30.0], "elements": "Si O O Si Si O O O O Si O O O Si O Si O Si O O O O Si O Si Si Si Si O O Si O O O Si Si Si Si O O O O Si O O O Si O O O O O O O O Si O O O O O O O O O Si O Si O Si O Si O O O Hf O O Hf O Hf Hf Hf O O Hf Hf O Hf O O O Hf O Hf O O O O O Hf Hf O O Hf O Hf O O O O O O Hf Hf O O Hf O O O O O Hf O Hf O O O Hf O Hf O O O Hf Hf O O Hf O O O O O O Ra O Ra Ra Ra Ra Ra O O O Dy O Dy O O", "tags": "01111010111010101101110001110011001101001000010100111111110111100010000121221121212121122221121111212221221111211112212212112222221221121211212111111111111111111", "positions_angstrom": [[6.169, 8.598, 8.518], [1.075, 10.074, 11.45], [9.917, 3.196, 9.686], [10.07, 9.918, 10.858], [7.858, 5.818, 11.778], [3.147, 6.063, 6.759], [3.544, 5.717, 10.742], [7.966, 6.501, 6.015], [5.403, 8.244, 9.877], [7.723, 9.883, 12.895], [8.014, 6.291, 13.296], [3.481, 0.656, 8.178], [6.395, 5.212, 11.433], [1.668, 5.991, 7.449], [9.085, 9.475, 12.081], [1.436, 3.488, 6.15], [2.069, 8.968, 13.698], [0.842, 2.496, 15.83], [7.749, 8.847, 8.709], [2.52, 3.762, 13.688], [4.913, 1.312, 10.219], [1.8, 7.55, 11.483], [9.06, 3.06, 6.495], [9.16, 4.525, 7.14], [2.323, 1.757, 8.366], [10.329, 3.988, 11.029], [4.792, 5.4, 11.771], [2.062, 6.279, 10.49], [2.502, 4.258, 5.136], [5.231, 5.897, 5.359], [8.781, 7.813, 9.436], [8.97, 4.635, 11.576], [0.892, 1.212, 8.888], [1.892, 6.64, 8.929], [5.117, 8.59, 11.422], [1.759, 2.527, 13.0], [6.396, 6.218, 6.503], [2.205, 9.044, 12.108], [6.425, 4.864, 7.44], [9.197, 1.808, 7.529], [6.32, 9.5, 12.109], [5.918, 7.503, 7.358], [6.14, 3.351, 6.863], [2.119, 2.193, 6.814], [5.834, 2.175, 7.932], [2.873, 2.794, 9.526], [3.899, 4.96, 5.786], [3.717, 9.407, 11.594], [10.445, 3.09, 5.555], [4.702, 3.563, 6.114], [4.465, 5.291, 13.41], [7.84, 0.93, 13.339], [0.911, 5.189, 10.874], [0.48, 2.952, 12.117], [5.034, 7.176, 12.156], [3.83, 2.422, 10.804], [4.594, 3.63, 11.52], [9.304, 0.664, 10.119], [7.493, 2.953, 5.98], [4.499, 4.19, 15.618], [8.177, 7.042, 10.727], [10.091, 8.659, 9.851], [1.241, 1.745, 14.361], [9.209, 6.753, 8.346], [0.376, 6.528, 6.528], [5.028, 0.92, 8.597], [7.812, 9.106, 14.307], [9.854, 1.72, 9.011], [5.696, 10.062, 8.097], [9.309, 6.097, 6.898], [1.32, 4.409, 7.509], [3.415, 4.802, 14.55], [7.375, 10.157, 23.046], [10.166, 9.014, 15.909], [2.121, 2.421, 24.811], [5.625, 3.793, 23.336], [9.206, 9.345, 21.249], [7.646, 8.205, 19.597], [3.877, 6.376, 24.439], [2.051, 9.259, 21.153], [2.125, 3.791, 23.338], [5.86, 8.096, 18.262], [9.124, 9.043, 23.339], [3.128, 1.114, 19.717], [5.628, 5.231, 24.862], [7.264, 10.028, 20.641], [0.382, 8.048, 20.691], [7.374, 7.631, 22.854], [0.377, 6.378, 24.439], [0.372, 7.63, 22.854], [9.125, 7.672, 24.812], [5.66, 8.951, 21.299], [6.607, 1.024, 17.667], [5.627, 10.481, 24.861], [3.527, 6.202, 19.61], [0.353, 4.391, 18.695], [5.596, 6.517, 19.642], [0.056, 1.345, 16.606], [2.122, 7.671, 24.814], [7.98, 9.956, 17.274], [2.124, 9.042, 23.34], [7.377, 6.378, 24.438], [3.87, 7.63, 22.855], [7.429, 7.153, 17.173], [0.375, 1.128, 24.436], [0.375, 10.155, 23.048], [0.341, 4.768, 20.604], [5.831, 10.016, 18.978], [6.249, 2.796, 18.613], [9.525, 6.437, 20.752], [0.371, 2.379, 22.852], [1.684, 6.406, 20.511], [4.866, 8.422, 16.643], [1.22, 5.182, 16.958], [7.425, 6.539, 20.7], [9.125, 10.481, 24.862], [3.868, 2.379, 22.853], [7.272, 2.984, 20.487], [0.377, 4.907, 23.049], [2.126, 10.48, 24.863], [1.979, 3.568, 21.202], [5.622, 2.422, 24.807], [0.071, 8.717, 18.866], [4.02, 9.899, 20.462], [2.128, 5.23, 24.864], [3.875, 1.128, 24.437], [9.122, 2.422, 24.808], [3.875, 4.906, 23.048], [5.623, 7.672, 24.81], [9.125, 3.793, 23.336], [7.643, 4.838, 19.744], [7.376, 1.129, 24.435], [3.874, 10.155, 23.049], [9.261, 3.52, 21.176], [3.83, 4.15, 19.43], [5.624, 9.043, 23.338], [3.966, 2.639, 20.786], [7.37, 2.382, 22.852], [5.623, 3.771, 21.292], [9.202, 8.264, 17.437], [9.126, 5.231, 24.862], [8.022, 1.18, 19.732], [7.376, 4.908, 23.046], [3.806, 8.302, 19.236], [0.042, 3.914, 15.671], [2.34, 5.802, 15.218], [10.467, 7.11, 13.918], [10.253, 6.489, 16.842], [5.642, 2.107, 13.944], [2.506, 9.537, 16.356], [6.019, 7.281, 14.687], [8.205, 4.492, 17.075], [0.35, 1.156, 20.198], [4.86, 1.232, 16.737], [2.113, 3.054, 16.71], [5.464, 1.088, 20.946], [4.155, 3.157, 17.486], [2.884, 1.792, 12.05], [8.921, 0.333, 15.424], [2.831, 6.0, 17.837], [7.512, 1.923, 16.12]]}, "structure_after_r2SCAN": {"cell_angstrom": [10.5, 10.5, 30.0], "elements": "Si O O Si Si O O O O Si O O O Si O Si O Si O O O O Si O Si Si Si Si O O Si O O O Si Si Si Si O O O O Si O O O Si O O O O O O O O Si O O O O O O O O O Si O Si O Si O Si O O O Hf O O Hf O Hf Hf Hf O O Hf Hf O Hf O O O Hf O Hf O O O O O Hf Hf O O Hf O Hf O O O O O O Hf Hf O O Hf O O O O O Hf O Hf O O O Hf O Hf O O O Hf Hf O O Hf O O O O O O Ra O Ra Ra Ra Ra Ra O O O Dy O Dy O O", "tags": "01111010111010101101110001110011001101001000010100111111110111100010000121221121212121122221121111212221221111211112212212112222221221121211212111111111111111111", "positions_angstrom": [[6.169, 8.598, 8.518], [0.982, 10.061, 11.472], [9.882, 3.201, 9.644], [9.999, 9.904, 10.843], [7.732, 5.752, 11.733], [3.147, 6.063, 6.759], [3.413, 5.633, 10.741], [7.966, 6.501, 6.015], [5.366, 8.221, 9.839], [7.604, 9.83, 12.85], [7.838, 6.169, 13.262], [3.481, 0.656, 8.178], [6.265, 5.206, 11.326], [1.668, 5.991, 7.449], [8.951, 9.459, 11.998], [1.436, 3.488, 6.15], [2.021, 8.956, 13.674], [0.632, 2.369, 15.718], [7.749, 8.847, 8.709], [2.549, 3.554, 13.683], [4.893, 1.311, 10.211], [1.696, 7.526, 11.482], [9.06, 3.06, 6.495], [9.16, 4.525, 7.14], [2.323, 1.757, 8.366], [10.235, 3.986, 11.005], [4.678, 5.376, 11.756], [1.964, 6.263, 10.493], [2.502, 4.258, 5.136], [5.231, 5.897, 5.359], [8.755, 7.79, 9.447], [8.84, 4.562, 11.535], [0.892, 1.212, 8.888], [1.892, 6.64, 8.929], [5.014, 8.552, 11.372], [1.678, 2.43, 12.94], [6.396, 6.218, 6.503], [2.121, 9.015, 12.091], [6.425, 4.864, 7.44], [9.197, 1.808, 7.529], [6.185, 9.459, 12.095], [5.918, 7.503, 7.358], [6.14, 3.351, 6.863], [2.119, 2.193, 6.814], [5.834, 2.175, 7.932], [2.867, 2.81, 9.499], [3.899, 4.96, 5.786], [3.609, 9.365, 11.502], [10.445, 3.09, 5.555], [4.702, 3.563, 6.114], [4.298, 5.298, 13.387], [7.681, 0.858, 13.34], [0.768, 5.217, 10.83], [0.429, 2.963, 12.068], [4.904, 7.134, 12.081], [3.778, 2.393, 10.794], [4.51, 3.588, 11.554], [9.28, 0.664, 10.092], [7.493, 2.953, 5.98], [4.34, 4.223, 15.625], [8.13, 6.991, 10.71], [10.064, 8.638, 9.844], [1.072, 1.643, 14.254], [9.209, 6.753, 8.346], [0.376, 6.528, 6.528], [5.028, 0.92, 8.597], [7.763, 8.991, 14.212], [9.854, 1.72, 9.011], [5.696, 10.062, 8.097], [9.309, 6.097, 6.898], [1.32, 4.409, 7.509], [3.256, 4.752, 14.51], [7.051, 10.052, 22.953], [9.925, 8.918, 15.888], [1.797, 2.316, 24.719], [5.301, 3.688, 23.244], [8.9, 9.222, 21.172], [7.332, 8.069, 19.54], [3.553, 6.271, 24.346], [1.731, 9.158, 21.076], [1.801, 3.686, 23.246], [5.566, 7.997, 18.165], [8.8, 8.938, 23.246], [2.802, 1.019, 19.628], [5.304, 5.126, 24.77], [6.971, 9.894, 20.545], [0.065, 7.918, 20.596], [7.049, 7.526, 22.762], [0.053, 6.273, 24.346], [0.048, 7.525, 22.762], [8.801, 7.567, 24.72], [5.328, 8.871, 21.221], [6.29, 0.891, 17.537], [5.303, 10.376, 24.769], [3.183, 6.121, 19.476], [0.044, 4.274, 18.582], [5.263, 6.41, 19.559], [-0.076, 1.176, 16.502], [1.798, 7.566, 24.722], [7.659, 9.807, 17.173], [1.8, 8.937, 23.248], [7.053, 6.273, 24.346], [3.546, 7.525, 22.763], [7.114, 7.028, 17.12], [0.051, 1.023, 24.344], [0.051, 10.05, 22.956], [0.013, 4.648, 20.474], [5.537, 9.921, 18.908], [5.941, 2.638, 18.534], [9.205, 6.312, 20.648], [0.047, 2.274, 22.76], [1.365, 6.287, 20.423], [4.602, 8.385, 16.574], [0.899, 5.06, 16.804], [7.085, 6.378, 20.59], [8.801, 10.376, 24.77], [3.544, 2.274, 22.76], [6.94, 2.854, 20.38], [0.053, 4.802, 22.957], [1.802, 10.375, 24.77], [1.668, 3.468, 21.119], [5.298, 2.318, 24.715], [-0.251, 8.552, 18.782], [3.704, 9.813, 20.357], [1.804, 5.125, 24.771], [3.551, 1.024, 24.344], [8.798, 2.318, 24.716], [3.551, 4.801, 22.956], [5.299, 7.567, 24.718], [8.801, 3.688, 23.244], [7.325, 4.708, 19.62], [7.052, 1.024, 24.343], [3.55, 10.05, 22.956], [8.936, 3.423, 21.093], [3.511, 4.06, 19.318], [5.3, 8.938, 23.245], [3.628, 2.558, 20.674], [7.046, 2.277, 22.759], [5.308, 3.68, 21.202], [8.913, 8.114, 17.334], [8.802, 5.126, 24.77], [7.746, 1.053, 19.72], [7.052, 4.803, 22.954], [3.491, 8.217, 19.145], [-0.248, 3.732, 15.562], [2.054, 5.662, 15.089], [10.236, 7.185, 13.827], [9.909, 6.34, 16.691], [5.494, 2.122, 13.88], [2.198, 9.461, 16.333], [5.828, 7.264, 14.622], [7.889, 4.379, 16.951], [0.033, 1.026, 20.172], [4.577, 1.147, 16.589], [1.879, 3.004, 16.58], [5.132, 1.014, 20.862], [3.895, 3.069, 17.377], [2.795, 1.703, 11.966], [8.705, 0.243, 15.405], [2.462, 5.937, 17.73], [7.28, 1.817, 16.086]]}, "notes_on_the_results": {"known_limit": "Where our DFT code holds a lanthanide's 4f shell in the core, it uses pslibrary's PAW files with an added f projector. That projector was set by agreement with VASP, so a repeat in VASP isn't wholly independent. "}, "run_times": ["melt and quench of 2 cells with the learned potential PET-MAD, 64 runs (161 atoms): 2,037 to 5,938 s each on 4 vCPUs (AMD EPYC, Intel Xeon).", "r²SCAN relaxation in our DFT code, 127 runs (161 atoms): 320 to 2,757 s each on 16 vCPUs (AMD EPYC, Intel Xeon).", "HSE06 single point in our DFT code, 4 runs (161 atoms): 553 to 1,303 s each on 16 vCPUs (AMD EPYC, Intel Xeon)."]}